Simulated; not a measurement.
{"formula": "LiYF4", "space_group": "I4_1/a", "property": "formation and cohesive energy", "units": {"formation energy": "eV per atom", "cohesive energy": "eV per atom"}, "notes": ["The measured volume is a single paper's, mostly at room temperature, and other papers' can differ from it by 1 or 2%.", "These energies are for 0 K, without zero-point motion, and without spin–orbit coupling unless their method names it.", "The starting structure is a measured one from the Crystallography Open Database, with 12 atoms in the primitive cell.", "A method without structure_from relaxed the crystal itself. Its time sums all of its runs on this crystal, with any search of magnetic orders. A method with structure_from starts from that ground state, whose runs its time leaves out, and so does one with relaxed_again_from, which then relaxes the crystal by its own method. Runs on elements and free atoms, which many crystals share, are mostly left out too. Machines differ, so like runs' times can differ severalfold. K-points are counted before symmetry."], "calculated": {"the local density approximation": [{"method": "LDA", "program": "our DFT code", "notes": ["Its PAW files were made for PBE, and in tests two programs' LDA formation energies typically differed by 0.01 eV per atom, and by 0.02 in oxides."], "values": {"formation energy": -4.017}, "volume_above_measured_percent": -5.7, "vCPU_hours": 0.029, "longest_run": "Our DFT code, LDA relaxation (12 atoms, 75 k-points, 5 steps): 9 s on 4 vCPUs (AMD EPYC)"}], "GGAs": [{"method": "BLYP", "program": "our DFT code", "values": {"formation energy": -3.916}, "volume_above_measured_percent": 5.4, "vCPU_hours": 0.037, "longest_run": "Our DFT code, BLYP relaxation (12 atoms, 75 k-points, 7 steps): 17 s on 4 vCPUs (AMD EPYC)"}, {"method": "PBE", "program": "VASP 6.6.1", "values": {"formation energy": -3.761}, "volume_above_measured_percent": 3.4}, {"method": "PBE", "program": "our DFT code", "values": {"formation energy": -3.758}, "volume_above_measured_percent": 3.4, "vCPU_hours": 0.042, "longest_run": "Our DFT code, PBE relaxation (12 atoms, 75 k-points, 6 steps): 12 s on 4 vCPUs (Intel Xeon)"}, {"method": "PBEsol", "program": "our DFT code", "values": {"formation energy": -3.778}, "volume_above_measured_percent": -0.8, "vCPU_hours": 0.03, "longest_run": "Our DFT code, PBEsol relaxation (12 atoms, 75 k-points, 6 steps): 11 s on 4 vCPUs (AMD EPYC)"}, {"method": "PBEsol", "program": "VASP 6.6.1", "values": {"formation energy": -3.782}, "volume_above_measured_percent": -0.7}, {"method": "revPBE", "program": "our DFT code", "values": {"formation energy": -3.637}, "volume_above_measured_percent": 7.3, "vCPU_hours": 0.039, "longest_run": "Our DFT code, revPBE relaxation (12 atoms, 75 k-points, 7 steps): 15 s on 4 vCPUs (AMD EPYC)"}, {"method": "RPBE", "program": "our DFT code", "values": {"formation energy": -3.644}, "volume_above_measured_percent": 8.3, "vCPU_hours": 0.037, "longest_run": "Our DFT code, RPBE relaxation (12 atoms, 75 k-points, 8 steps): 15 s on 4 vCPUs (AMD EPYC)"}], "GGAs with dispersion forces": [{"method": "BEEF-vdW", "program": "VASP 6.6.1", "values": {"formation energy": -3.904}, "volume_above_measured_percent": 5.2}, {"method": "optB86b-vdW", "program": "VASP 6.6.1", "values": {"formation energy": -3.918}, "volume_above_measured_percent": 0.7}, {"method": "PBE+D3", "program": "our DFT code", "values": {"formation energy": -3.806}, "volume_above_measured_percent": 1.0, "vCPU_hours": 0.039, "longest_run": "Our DFT code, PBE+D3 relaxation (12 atoms, 75 k-points, 5 steps): 10 s on 4 vCPUs (Intel Xeon)"}, {"method": "rev-vdW-DF2", "program": "VASP 6.6.1", "values": {"formation energy": -3.905}, "volume_above_measured_percent": 1.0}, {"method": "revPBE+D3", "program": "our DFT code", "values": {"formation energy": -3.73}, "volume_above_measured_percent": 2.5, "vCPU_hours": 0.032, "longest_run": "Our DFT code, revPBE+D3 relaxation (12 atoms, 75 k-points, 5 steps): 10 s on 4 vCPUs (AMD EPYC)"}, {"method": "rVV10", "program": "VASP 6.6.1", "values": {"formation energy": -3.934}, "volume_above_measured_percent": 1.9}, {"method": "vdW-DF-cx", "program": "VASP 6.6.1", "values": {"formation energy": -3.844}, "volume_above_measured_percent": 1.0}, {"method": "vdW-DF2", "program": "VASP 6.6.1", "values": {"formation energy": -4.103}, "volume_above_measured_percent": 5.5}, {"method": "vdW-DF3-opt2", "program": "VASP 6.6.1", "values": {"formation energy": -3.935}, "volume_above_measured_percent": 0.2}], "meta-GGAs": [{"method": "LAK", "program": "VASP 6.6.1", "values": {"formation energy": -4.139}, "volume_above_measured_percent": 0.7, "notes_on_the_results": {"notes": ["Its formation energy is from bcc Li (space group Im-3m), hcp Y (space group P6_3/mmc, ferromagnetic in LAK, unlike the real metal) and F₂ molecules."]}}, {"method": "MS2", "program": "VASP 6.6.1", "values": {"formation energy": -3.763}, "volume_above_measured_percent": -0.3, "notes_on_the_results": {"notes": ["Its formation energy is from bcc Li (space group Im-3m), hcp Y (space group P6_3/mmc, ferromagnetic in MS2, unlike the real metal) and F₂ molecules."]}}, {"method": "r²SCAN", "program": "our DFT code", "values": {"formation energy": -4.058, "cohesive energy": 5.59}, "volume_above_measured_percent": -0.3, "vCPU_hours": 0.041, "longest_run": "Our DFT code, r²SCAN single point (12 atoms, 75 k-points, spin-polarised): 12 s on 4 vCPUs (AMD EPYC)", "notes_on_the_results": {"notes": ["Its formation energy is from bcc Li (space group Im-3m), hcp Y (space group P6_3/mmc, ferromagnetic in r²SCAN, unlike the real metal; the moments lower it by about 40 meV per atom) and F₂ molecules."]}}, {"method": "r²SCAN", "program": "VASP 6.6.1", "values": {"formation energy": -4.066, "cohesive energy": 5.58}, "volume_above_measured_percent": -0.3, "notes_on_the_results": {"notes": ["Its formation energy is from bcc Li (space group Im-3m), hcp Y (space group P6_3/mmc, ferromagnetic in r²SCAN, unlike the real metal; the moments lower it by about 40 meV per atom) and F₂ molecules."]}}, {"method": "r²SCAN", "program": "ABINIT 10.8.3", "notes": ["With this program's PAW files, the formation energies of some oxides, nitrides and fluorides lay 0.04 to 0.07 eV per atom from another program's in tests."], "values": {"formation energy": -4.06}, "volume_above_measured_percent": -0.2, "notes_on_the_results": {"notes": ["Its formation energy is from bcc Li (space group Im-3m), hcp Y (space group P6_3/mmc, ferromagnetic in r²SCAN, unlike the real metal; the moments lower it by about 40 meV per atom) and F₂ molecules."]}}, {"method": "r²SCAN+D3", "program": "our DFT code", "values": {"formation energy": -4.084}, "volume_above_measured_percent": -1.4, "vCPU_hours": 0.047, "longest_run": "Our DFT code, r²SCAN+D3 relaxation (12 atoms, 75 k-points, 5 steps): 14 s on 4 vCPUs (AMD EPYC)", "notes_on_the_results": {"notes": ["Its formation energy is from bcc Li (space group Im-3m), hcp Y (space group P6_3/mmc, ferromagnetic in r²SCAN+D3, unlike the real metal; the moments lower it by about 40 meV per atom) and F₂ molecules."]}}, {"method": "r²SCAN+D4", "program": "our DFT code", "values": {"formation energy": -4.085}, "volume_above_measured_percent": -1.0, "vCPU_hours": 0.052, "longest_run": "Our DFT code, r²SCAN+D4 relaxation (12 atoms, 75 k-points, 5 steps): 19 s on 4 vCPUs (AMD EPYC)", "notes_on_the_results": {"notes": ["Its formation energy is from bcc Li (space group Im-3m), hcp Y (space group P6_3/mmc, ferromagnetic in r²SCAN+D4, unlike the real metal; the moments lower it by about 40 meV per atom) and F₂ molecules."]}}, {"method": "r²SCAN+rVV10", "program": "our DFT code", "values": {"formation energy": -4.094, "cohesive energy": 5.68}, "volume_above_measured_percent": -1.6, "vCPU_hours": 0.11, "longest_run": "Our DFT code, r²SCAN+rVV10 relaxation (12 atoms, 75 k-points, 5 steps): 34 s on 4 vCPUs (AMD EPYC)", "notes_on_the_results": {"notes": ["Its formation energy is from bcc Li (space group Im-3m), hcp Y (space group P6_3/mmc, ferromagnetic in r²SCAN+rVV10, unlike the real metal; the moments lower it by about 40 meV per atom) and F₂ molecules."]}}, {"method": "SCAN", "program": "VASP 6.6.1", "values": {"formation energy": -4.084}, "volume_above_measured_percent": -0.9, "notes_on_the_results": {"notes": ["Its formation energy is from bcc Li (space group Im-3m), hcp Y (space group P6_3/mmc, ferromagnetic in SCAN, unlike the real metal) and F₂ molecules."]}}], "hybrid functionals": [{"method": "B3LYP", "program": "our DFT code", "values": {"formation energy": -4.109}, "volume_above_measured_percent": 2.1, "vCPU_hours": 0.42, "longest_run": "Our DFT code, B3LYP relaxation (12 atoms, 3×3×3 k-mesh, 5 steps): 71 s on 16 vCPUs (AMD EPYC)", "notes_on_the_results": {"notes": ["Its formation energy is from bcc Li (space group Im-3m), hcp Y (space group P6_3/mmc, antiferromagnetic in the lowest state that our search found in B3LYP, unlike the real metal) and F₂ molecules."]}}, {"method": "HSE06", "program": "our DFT code", "values": {"formation energy": -3.936}, "volume_above_measured_percent": 0.4, "vCPU_hours": 0.4, "longest_run": "Our DFT code, HSE06 relaxation (12 atoms, 3×3×3 k-mesh, 4 steps): 49 s on 16 vCPUs (AMD EPYC)", "notes_on_the_results": {"notes": ["Its formation energy is from bcc Li (space group Im-3m), hcp Y (space group P6_3/mmc, ferromagnetic in the lowest state that our search found in HSE06, unlike the real metal; the moments lower it by about 50 meV per atom) and F₂ molecules."]}}, {"method": "HSE06", "program": "VASP 6.6.1", "values": {"formation energy": -3.935}, "volume_above_measured_percent": 0.6, "notes_on_the_results": {"notes": ["Its formation energy is from bcc Li (space group Im-3m), hcp Y (space group P6_3/mmc, ferromagnetic in the lowest state that our search found in HSE06, unlike the real metal; the moments lower it by about 50 meV per atom) and F₂ molecules."]}}, {"method": "HSE06+D3", "program": "our DFT code", "values": {"formation energy": -3.982}, "volume_above_measured_percent": -2.1, "vCPU_hours": 0.48, "longest_run": "Our DFT code, HSE06+D3 relaxation (12 atoms, 3×3×3 k-mesh, 4 steps): 57 s on 16 vCPUs (AMD EPYC)", "notes_on_the_results": {"notes": ["Its formation energy is from bcc Li (space group Im-3m), hcp Y (space group P6_3/mmc, antiferromagnetic in the lowest state that our search found in HSE06+D3, unlike the real metal) and F₂ molecules."]}}, {"method": "HSEsol", "program": "our DFT code", "values": {"formation energy": -3.971}, "volume_above_measured_percent": -2.4, "vCPU_hours": 0.47, "longest_run": "Our DFT code, HSEsol relaxation (12 atoms, 3×3×3 k-mesh, 5 steps): 64 s on 16 vCPUs (AMD EPYC)", "notes_on_the_results": {"notes": ["Its formation energy is from bcc Li (space group Im-3m), hcp Y (space group P6_3/mmc, ferromagnetic in the lowest state that our search found in HSEsol, unlike the real metal) and F₂ molecules."]}}, {"method": "PBE0", "program": "our DFT code", "values": {"formation energy": -3.948}, "volume_above_measured_percent": 0.4, "vCPU_hours": 0.42, "longest_run": "Our DFT code, PBE0 relaxation (12 atoms, 3×3×3 k-mesh, 4 steps): 57 s on 16 vCPUs (AMD EPYC)", "notes_on_the_results": {"notes": ["Its formation energy is from bcc Li (space group Im-3m), hcp Y (space group P6_3/mmc, ferromagnetic in the lowest state that our search found in PBE0, unlike the real metal) and F₂ molecules."]}}, {"method": "r²SCAN0", "program": "our DFT code", "values": {"formation energy": -4.163}, "volume_above_measured_percent": -1.7, "vCPU_hours": 0.25, "longest_run": "Our DFT code, r²SCAN0 relaxation (12 atoms, 3×3×3 k-mesh, 4 steps): 22 s on 16 vCPUs (AMD EPYC)", "notes_on_the_results": {"notes": ["Its formation energy is from bcc Li (space group Im-3m), hcp Y (space group P6_3/mmc, antiferromagnetic in the lowest state that our search found in r²SCAN0, unlike the real metal) and F₂ molecules."]}}, {"method": "r²SCANh", "program": "our DFT code", "values": {"formation energy": -4.101}, "volume_above_measured_percent": -0.9, "vCPU_hours": 0.23, "longest_run": "Our DFT code, r²SCANh relaxation (12 atoms, 3×3×3 k-mesh, 4 steps): 21 s on 16 vCPUs (AMD EPYC)", "notes_on_the_results": {"notes": ["Its formation energy is from bcc Li (space group Im-3m), hcp Y (space group P6_3/mmc, ferromagnetic in the lowest state that our search found in r²SCANh, unlike the real metal; the moments lower it by about 75 meV per atom) and F₂ molecules."]}}]}, "without_a_value": [{"methods": ["AM05 in VASP"], "why": "Our set-up doesn't run it."}, {"methods": ["optB88-vdW in VASP"], "why": "Our set-up doesn't run it."}, {"methods": ["revTPSS in VASP"], "why": "Our set-up doesn't run it."}, {"methods": ["r²SCAN-L in VASP"], "why": "Our set-up doesn't run it."}, {"methods": ["OFR2 in VASP"], "why": "Our set-up doesn't run it."}]}